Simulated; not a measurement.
{"reaction": "Ti(NMe2)(OiPr)3 → Ti(OiPr)3 + NMe2", "what": "Loss of NMe2 from (dimethylamido)triisopropoxotitanium as a radical, in the gas", "ligands": {"NMe2": "dimethylamido", "OiPr": "isopropoxo"}, "about": "Each species is calculated as one uncharged molecule in vacuum, in its lowest form found, whatever its form in a real solid, liquid or vapour. Molecules are chosen to fill series, and some have never been made.", "series": ["Loss of NMe2 from M(NMe2)(OiPr)3 as a radical, in the gas", "Loss of X from Ti(OiPr)3X as a radical, in the gas", "Loss of NMe2 from Ti(NMe2)Z3 as a radical, in the gas", "Loss of NMe2 from Ti(NMe2)ₙ(OiPr)₄₋ₙ as a radical, in the gas"], "method": {"program": "The DFT code, in Gaussian basis sets, with all electrons and scalar relativity (X2C).", "structures": "Shapes, conformers and spins were searched with the learned potential OrbMol-v2. The lowest few of each spin were then relaxed in PBE0-D3(BJ), which also gave the harmonic vibrations. That used x2c-TZVPPall on C and H, and the energies' basis on other atoms.", "energies": "Single points on those structures, each with a search for lower electronic states, in x2c-TZVPPall (quadruple zeta from K on) with added diffuse functions, and with no counterpoise correction. Open shells are unrestricted, and so is a singlet where that lowers it. Each species has the spin that is lowest in ωB97M-V, which is the main method. ωB97M(2) is a double hybrid. Its second-order term can fail badly for a partly filled d shell, above all in the first row.", "thermal_terms": "An ideal gas at 1 bar, of rigid rotors with PBE0-D3(BJ)'s unscaled harmonic vibrations. The entropy of modes under about 100 cm⁻¹ is damped by Grimme's formula. Only one conformer counts, so entropies and free energies of floppy molecules are rough. All the methods share these terms, and the spin–orbit shift.", "charges_and_bond_orders": "Intrinsic charges and spin populations come from the DFT code's own form of intrinsic atomic orbitals, and bond orders are Wiberg–Mayer indices in similar orbitals.", "spin_orbit_coupling": "Only degenerate radicals' first-order lowering is counted, from their PBE0 orbitals, or for a free atom from the DFT code's built-in PBE atom."}, "check_against_measurements": "This reaction counts as unchecked, as the check had too few cases like it. On 30 measured transition metals' bond enthalpies (nearly all to F, Cl or methyl, and none of them to Zr or Hf), ωB97M-V is off by a mean of 18 kJ/mol (4.8%), and passes the marks that were set beforehand.", "check_of_the_search": "Of 139 random reactions that were searched again, with 2.5 times the effort and other random starts, 0 of 263 species and 2 of 32 saddles came out over 4 kJ/mol lower. The largest fall in a barrier was 41 kJ/mol (13%). The reaction enthalpies moved by a mean of 0.1 kJ/mol (0.04%). That leaves out 1 whose repeat hadn't ended.", "products_less_reactants": {"enthalpy_at_298_K_kJ_per_mol": {"ωB97M-V": 287.4, "PBE0-D3(BJ)": 289.7, "r²SCAN-D4": 301.8, "ωB97M(2)": 307.0}, "agreement": "The 4 values agree on its sign. They span 20 kJ/mol, or 7% of ωB97M-V's.", "its_parts_kJ_per_mol": {"ωB97M-V electronic energy": 298.5, "spin–orbit shift": 0.0, "PBE0-D3(BJ) zero-point energy": -14.2, "heating to 298 K": 3.0}, "PBE0-D3(BJ)_entropy_at_298_K_J_per_mol_K": 223, "ωB97M-V_Gibbs_energy_at_1_bar_kJ_per_mol": {"298 K": 221, "500 K": 175, "700 K": 131}, "D3(BJ)_dispersion's_part_of_PBE0's_value_kJ_per_mol": 30.8}, "the_broken_bond_in_PBE0-D3(BJ)": {"ligand": "NMe2", "distances_Å": {"Ti–N": 1.888}, "bond_order": 1.0, "relaxed_force_constant_N_per_m": 328, "ligand's_intrinsic_charge_e": -0.3, "ligand's_Bader_charge_e": -0.49, "electronic_energy_to_part_the_unrelaxed_fragments_kJ_per_mol": 344, "their_relaxation_afterwards_kJ_per_mol": {"the rest": -42, "the ligand": -1}}, "ceilings_on_the_rate": {"method": "A rough ceiling, as no path was searched: the equilibrium constant, times the rate at which the two products would rejoin if every collision of hard spheres 5 Å across did so, and at most kT/h. A barrier to rejoining, a change of spin or the need to line up makes the real rate lower, perhaps by powers of ten. It's the forward rate alone, in the high-pressure limit, so a small molecule at a reactor's pressure can be far slower, and a surface far faster. The rates aren't checked against measurements, and an error of 10 kJ/mol changes one 8-fold at 300 °C. The methods share their entropies, whose error can be tenfold too, and isn't in the spread.", "200 °C": {"log10_of_the_rate_per_s": {"ωB97M-V": -10.2, "PBE0-D3(BJ)": -10.5, "r²SCAN-D4": -11.8, "ωB97M(2)": -12.4}, "spread_across_methods_in_powers_of_ten": 2.2, "in_ωB97M-V": {"set_by": "the products' parting", "ΔH_kJ_per_mol": 286, "log10_of_the_prefactor_of_exp(−ΔH/RT)_per_s": 21.3}}, "300 °C": {"log10_of_the_rate_per_s": {"ωB97M-V": -4.7, "PBE0-D3(BJ)": -4.9, "r²SCAN-D4": -6.1, "ωB97M(2)": -6.5}, "spread_across_methods_in_powers_of_ten": 1.8, "in_ωB97M-V": {"set_by": "the products' parting", "ΔH_kJ_per_mol": 285, "log10_of_the_prefactor_of_exp(−ΔH/RT)_per_s": 21.2}}, "400 °C": {"log10_of_the_rate_per_s": {"ωB97M-V": -0.9, "PBE0-D3(BJ)": -1.1, "r²SCAN-D4": -2.0, "ωB97M(2)": -2.4}, "spread_across_methods_in_powers_of_ten": 1.5, "in_ωB97M-V": {"set_by": "the products' parting", "ΔH_kJ_per_mol": 284, "log10_of_the_prefactor_of_exp(−ΔH/RT)_per_s": 21.1}}}, "species": [{"species": "Ti(NMe2)(OiPr)3", "name": "(dimethylamido)triisopropoxotitanium", "formula": "C11H27NO3Ti", "spin": "singlet", "starts_relaxed": {"by the learned potential": 52, "by DFT, until clearly higher": 2}, "in_PBE0-D3(BJ)": {"bonds_to_the_centre": [{"ligand": "NMe2", "count": 1, "distances_Å": {"Ti–N": 1.888}, "bond_order": 1.0, "relaxed_force_constant_N_per_m": 328, "ligand's_intrinsic_charge_e": -0.3}, {"ligand": "OiPr", "count": 3, "distances_Å": {"Ti–O": 1.796}, "bond_order": 0.96, "relaxed_force_constant_N_per_m": 338, "ligand's_intrinsic_charge_e": -0.38}], "angles_degrees": {"N–Ti–O": [107, 108, 110], "O–Ti–O": [108, 115]}, "centre's_charge_e": {"intrinsic": 1.44, "Bader": 2.26}, "dipole_moment_D": 0.85, "highest_filled_level_eV": -6.13, "orbital_gap_eV": 5.65, "zero_point_energy_kJ_per_mol": 988.2, "entropy_at_298_K_J_per_mol_K": 678, "strongest_harmonic_infrared_bands_[cm⁻¹,km/mol]": [[1034, 366], [1177, 561], [1192, 312], [1221, 270], [3130, 284]], "atoms_Å": "Ti 0.000 0.000 0.000; C 2.088 -1.053 1.780; N 1.764 -0.409 0.534; C 2.927 -0.084 -0.251; H 1.182 -1.306 2.330; H 2.706 -0.407 2.421; H 2.652 -1.981 1.613; H 2.637 0.367 -1.201; H 3.521 -0.982 -0.472; H 3.586 0.622 0.275; C -3.467 -0.815 0.612; C -2.325 -1.431 1.400; C -2.263 -0.895 2.818; O -1.106 -1.202 0.748; H -3.343 0.269 0.562; H -4.427 -1.031 1.085; H -3.485 -1.210 -0.405; H -2.470 -2.518 1.439; H -1.430 -1.343 3.361; H -2.124 0.189 2.800; H -3.186 -1.117 3.359; C -0.423 1.993 -3.106; C -0.586 0.490 -2.991; C -2.040 0.066 -3.082; O -0.022 0.034 -1.794; H -0.817 2.356 -4.057; H 0.631 2.269 -3.040; H -0.959 2.489 -2.294; H -0.031 0.010 -3.809; H -2.623 0.552 -2.294; H -2.131 -1.014 -2.962; H -2.467 0.346 -4.047; C 1.111 3.434 0.459; C 0.001 2.783 1.263; C 0.448 2.443 2.672; O -0.459 1.632 0.608; H 1.433 4.368 0.925; H 1.971 2.763 0.401; H 0.773 3.651 -0.555; H -0.847 3.479 1.320; H 1.296 1.756 2.637; H -0.360 1.965 3.228; H 0.753 3.343 3.211"}}, {"species": "Ti(OiPr)3", "name": "triisopropoxotitanium", "formula": "C9H21O3Ti", "spin": "doublet", "⟨S²⟩_in_ωB97M-V": 0.752, "starts_relaxed": {"by the learned potential": 48, "by DFT, until clearly higher": 2}, "in_PBE0-D3(BJ)": {"bonds_to_the_centre": [{"ligand": "OiPr", "count": 3, "distances_Å": {"Ti–O": 1.795}, "bond_order": 0.95, "relaxed_force_constant_N_per_m": 378, "ligand's_intrinsic_charge_e": -0.42}], "angles_degrees": {"O–Ti–O": [119, 120, 121]}, "centre's_charge_e": {"intrinsic": 1.23, "Bader": 1.91}, "centre's_intrinsic_spin_population": 1.07, "dipole_moment_D": 0.5, "highest_filled_level_eV": -5.19, "orbital_gap_eV": 4.32, "zero_point_energy_kJ_per_mol": 771.3, "entropy_at_298_K_J_per_mol_K": 621, "strongest_harmonic_infrared_bands_[cm⁻¹,km/mol]": [[618, 212], [1059, 456], [1182, 218], [1204, 1258], [3131, 258]], "atoms_Å": "Ti 0.000 0.000 0.000; C -1.129 -3.202 1.741; C -1.299 -1.791 2.273; C -2.756 -1.444 2.519; O -0.740 -0.873 1.383; H -1.520 -3.936 2.449; H -0.075 -3.419 1.563; H -1.667 -3.312 0.796; H -0.755 -1.706 3.224; H -3.322 -1.527 1.588; H -3.197 -2.120 3.254; H -2.847 -0.422 2.888; C 0.312 -2.536 -3.034; C 1.279 -1.502 -2.490; C 1.604 -0.427 -3.510; O 0.746 -0.921 -1.339; H -0.623 -2.055 -3.329; H 0.732 -3.040 -3.907; H 0.089 -3.286 -2.274; H 2.211 -2.009 -2.205; H 2.288 0.308 -3.085; H 2.066 -0.859 -4.399; H 0.690 0.090 -3.812; C 0.713 3.836 0.882; C 0.059 3.163 -0.310; C 0.818 3.419 -1.599; O -0.042 1.790 -0.080; H 0.152 3.625 1.793; H 0.757 4.918 0.742; H 1.731 3.462 1.010; H -0.960 3.558 -0.419; H 1.838 3.037 -1.514; H 0.332 2.914 -2.436; H 0.866 4.487 -1.819"}}, {"species": "NMe2", "name": "dimethylaminyl radical", "formula": "C2H6N", "smiles": "C[N]C", "spin": "doublet", "⟨S²⟩_in_ωB97M-V": 0.754}], "run_times": ["search over shapes, conformers and spins, with the learned potential OrbMol-v2, 3 runs (9 to 43 atoms): 11 to 884 s each on 4 vCPUs (AMD EPYC).", "PBE0-D3(BJ) relaxations and vibrations, in the DFT code, 2 runs (34 to 43 atoms): 531 to 793 s each on 16 vCPUs (AMD EPYC).", "single points in four functionals, with PBE0's charges and bond orders, in the DFT code, 2 runs (34 to 43 atoms): 230 to 513 s each on 16 vCPUs (AMD EPYC).", "PBE0-D3(BJ) relaxations and vibrations, in the DFT code (9 atoms): 16 s on 4 vCPUs (AMD EPYC).", "single points in four functionals, with PBE0's charges and bond orders, in the DFT code (9 atoms): 31 s on 4 vCPUs (AMD EPYC).", "PBE0-D3(BJ) single points of the two unrelaxed fragments, in the DFT code (34 atoms): 35 s on 16 vCPUs (Intel Xeon)."]}